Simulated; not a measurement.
{"formula": "TlAg2InSe4", "space_group": "I-4", "property": "Bader charges", "method": {"name": "r²SCAN+rVV10, with Bader's analysis of the density", "program": "our DFT code", "known_error": "In our tests on over 100 crystals, our DFT code's and VASP's mean charges of an element differed by 0.01 e in the median, and by about 0.3 e at most, in perchlorates, where our DFT code's match a calculation with all the electrons."}, "notes": ["A Bader charge is not an oxidation state: in a salt it's usually smaller, and in an alloy it also counts how the atoms share the space.", "Our own script averages the atoms' charges, and gives any maximum of the density on a bond between two like atoms of a non-metal or metalloid to those atoms.", "Electrons between the atoms, as in an electride, count as an atom's unless the density has a maximum there.", "The values leave out spin–orbit coupling.", "The remaining notes are on the crystal's structure and ground state.", "r²SCAN+rVV10 puts Cu's and Ag's filled d levels too high, so such a compound's gap is typically 0.6 to 1.1 eV too narrow, and can close."], "structure": {"cell": {"a": 6.13, "c": 11.99}, "sites": [["Tl", "2a", 0, 0, 0], ["Ag", "2b", 0, 0, 0.5], ["Ag", "2c", 0, 0.5, 0.25], ["In", "2d", 0, 0.5, 0.75], ["Se", "8g", 0.2441, 0.2482, 0.6277]], "relaxed_in": "r²SCAN+rVV10", "starting_structure": "a calculated one from the Alexandria database"}, "values": {"mean_charges_e": {"Tl": 0.75, "Ag": 0.32, "In": 1.13, "Se": -0.63}, "mean_basin_volumes_Å3": {"Tl": 26.6, "Ag": 24.0, "In": 21.5, "Se": 32.3}}, "ground_state": {"method": "r²SCAN+rVV10", "program": "our DFT code", "energy_above_hull_meV_per_atom": 31, "magnetic_order": "none"}, "run_times": {"this_property": ["Our DFT code, r²SCAN+rVV10 single point with Bader charges (8 atoms, 200 k-points): 45 s on 4 vCPUs (Intel Xeon)."]}}